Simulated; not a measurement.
{"material": "Fm-3m ZrC(100) on Pnma PtSi(011)", "family": "joints between two conductors", "design": {"substrate": "PtSi", "film": "ZrC", "fit": 1}, "method": "One abrupt interface between two stoichiometric slabs in vacuum, at 0 K, with the film strained to the substrate. Indices are on the axes of each space group's standard setting. Each crystal was relaxed beforehand in r²SCAN+rVV10 in VASP. The learned potential PET-MAD ranked its faces and endings, and with D3 chose the arrangement, and but for magnetic metals and some other magnets set the film's thinning and inner displacements and each slab's far face, which DFT holds as they are. r²SCAN+rVV10 in our DFT code (PAW, 480 eV, dipole correction) relaxed up to 6 Å on each side of the interface, and the same atoms of each slab alone, for up to three pairs of endings. The values are those of the pair with the highest work of separation less the cost of its two cuts, which is the potential's less what the bare slabs gain in DFT.", "check_against_measurements": {"summary": "The works were compared with published values for 30 pairs. The 6 pairs of solid elements, whose values rest on estimated surface energies, were 0.27 J/m² off (root mean square), but the 24 of a metal on a carbide, nitride or boride, mostly measured as liquid drops and then raised by 28% (the median by which the solid metals' calculated surface energies exceed their liquids' measured surface tensions), were 1.3 J/m² too high on average, and their differences hardly beat predicting none (1.15 against 1.26 J/m²). The work functions of 41 faces, nearly all of elements, were 0.31 eV off, and 0.11 eV too low on average. Works between other compounds, and the distance, are unchecked. About a fifth of the library was added after this comparison: most of its magnets, ordered alloys and semimetals, every crystal of over 24 atoms, and those with Pr, Nd or a noble gas.", "properties": {"work of separation": {"bar": "missed, with an error in a change of 1.18 J/m², against a bar of 0.45 and 1.44 for predicting no change", "least_change_taken_as_resolved": "1.45 J/m²"}, "contact potential": {"bar": "missed, with an error in a change of 0.41 eV, against a bar of 0.30 and 0.82 for predicting no change", "least_change_taken_as_resolved": "0.45 eV"}}}, "warnings": ["Nothing tests how far the two crystals would react in time, or whether this interface could be grown. Other faces, endings or oxygen contents can give very different values."], "substrate": {"formula": "PtSi", "space_group": "Pnma", "lattice_lengths_A": [5.611, 3.606, 5.932], "face": "(011)", "cells_in_the_ending": 1, "outer_planes_before_relaxing": "Si₂, Pt₂ at 0.9 Å, Pt₂ at 1.2 Å, Si₂ at 2.1 Å", "on_the_relaxed_bare_face": "each element's outermost atom lies at a depth of 0.0 Å for Si and 0.9 Å for Pt", "bare_work_function_eV": 5.01}, "film": {"formula": "ZrC", "space_group": "Fm-3m", "lattice_lengths_A": [4.705, 4.705, 4.705], "face": "(100)", "cells_in_the_ending": 1, "outer_planes_before_relaxing": "ZrC, ZrC at 2.4 Å", "on_the_relaxed_bare_face": "each element's outermost atom lies at a depth of 0.0 Å for C and 0.0 Å for Zr", "note": "The lattice lengths are the unstrained crystal's, and the bare levels the strained film's.", "bare_work_function_eV": 4.19}, "fit": "10 cells of ZrC(100) on 3 of PtSi(011), with [011] along [01-1], in 116.8 Å² and 196 atoms; the film is strained by +4.3% and +1.2% in the plane and −1.0% along its normal", "values": {"work_of_separation_J_per_m2": 2.63, "shortest_distance_across_A": 1.85, "contact_potential_eV": -0.82}, "standard_errors": {}, "definitions": {"work_of_separation_J_per_m2": "The energy to part the interface into two relaxed slabs, with the film still strained.", "shortest_distance_across_A": "The shortest distance between an atom of the substrate and one of the film.", "contact_potential_eV": "The film's work function less the substrate's, on the bare faces that join."}, "search": ["the learned potential PET-MAD, with D3's dispersion, relaxed 32 placings, and has a work of separation of 2.82 J/m² for this one", "PtSi ends, before relaxing and in one cell of its face, in Si₂, Pt₂ at 0.9 Å, Pt₂ at 1.2 Å, Si₂ at 2.1 Å", "ZrC ends, before relaxing and in one cell of its face, in ZrC, ZrC at 2.4 Å"], "other_endings": [], "bonding": "shortest distance across 1.85 Å (C–Si, the film's atom first); contacts within 1.17 times their covalent radii and 0.7 Å of both atoms' shortest: C–Si 5.1 per nm² at 1.85–1.89 Å, Zr–Pt 10.3 per nm² at 2.99–3.30 Å", "structure": {"cell_A": [[0.0, 6.942, 0.0], [-16.832, 0.0, 0.0], [0.0, 0.0, 35.84]], "symbols": "Si Si Pt Pt Pt Pt Si Si Si Si Pt Pt Pt Pt Si Si Si Si Pt Pt Pt Pt Si Si Si Si Pt Pt Pt Pt Si Si Si Si Pt Pt Pt Pt Si Si Si Si Pt Pt Pt Pt Si Si Si Si Pt Pt Pt Pt Si Si Si Si Pt Pt Pt Pt Si Si Si Si Pt Pt Pt Pt Si Si Si Si Pt Pt Pt Pt Si Si Si Si Pt Pt Pt Pt Si Si Si Si Pt Pt Pt Pt Si Si Zr C Zr C Zr C Zr C Zr C Zr C Zr C Zr C Zr C Zr C Zr C Zr C Zr C Zr C Zr C Zr C Zr C Zr C Zr C Zr C Zr C Zr C Zr C Zr C Zr C Zr C Zr C Zr C Zr C Zr C Zr C Zr C Zr C Zr C Zr C Zr C Zr C Zr C Zr C Zr C Zr C Zr C Zr C Zr C Zr C Zr C Zr C Zr C Zr C Zr C", "substrate_atoms": 96, "positions_from_the_learned_potential_A": [[-6.58, 3.05, 6.86], [-7.45, 6.52, 6.86], [-8.42, 1.65, 7.67], [-5.61, 5.12, 7.68], [-8.38, 4.51, 7.91], [-11.27, 1.03, 7.91], [-10.21, 3.09, 8.64], [-9.44, 6.56, 8.64], [-6.64, 4.79, 9.79], [-7.38, 1.32, 9.79], [-8.42, 3.37, 10.66], [-5.61, 6.84, 10.66], [-8.44, 6.26, 10.92], [-11.2, 2.78, 10.92], [-10.23, 4.84, 11.8], [-9.41, 1.37, 11.8], [-6.61, 6.6, 12.87], [-7.41, 3.12, 12.86], [-8.38, 5.19, 13.75], [-5.64, 1.72, 13.76], [-8.41, 1.13, 13.99], [-11.2, 4.58, 13.95], [-10.18, 6.65, 14.76], [-9.42, 3.19, 14.82], [-6.62, 1.42, 16.07], [-7.39, 4.89, 16.06], [-8.52, 6.93, 16.78], [-5.49, 3.46, 16.78], [-8.4, 2.87, 16.95], [-11.32, 6.33, 16.81], [-10.24, 1.49, 17.85], [-9.72, 4.93, 17.89], [-0.97, 3.05, 6.86], [-1.84, 6.52, 6.86], [-2.81, 1.65, 7.67], [-0.0, 5.12, 7.68], [-2.77, 4.51, 7.91], [-5.66, 1.03, 7.91], [-4.6, 3.09, 8.64], [-3.83, 6.56, 8.64], [-1.03, 4.79, 9.79], [-1.77, 1.32, 9.79], [-2.81, 3.37, 10.66], [-0.0, 6.84, 10.66], [-2.83, 6.26, 10.92], [-5.59, 2.78, 10.92], [-4.62, 4.84, 11.8], [-3.8, 1.37, 11.8], [-0.98, 6.54, 12.85], [-1.77, 3.09, 12.85], [-2.79, 5.17, 13.66], [-0.0, 1.65, 13.71], [-2.82, 1.1, 13.94], [-5.61, 4.6, 14.0], [-4.6, 6.66, 14.82], [-3.84, 3.18, 14.76], [-0.97, 1.29, 15.9], [-1.7, 4.87, 15.92], [-2.76, 6.88, 16.62], [-16.79, 3.38, 16.63], [-2.69, 2.85, 16.81], [-5.62, 6.35, 16.96], [-4.29, 1.46, 17.89], [-3.77, 4.96, 17.86], [-12.19, 3.05, 6.86], [-13.06, 6.52, 6.86], [-14.03, 1.65, 7.67], [-11.22, 5.12, 7.68], [-13.99, 4.51, 7.91], [-0.05, 1.03, 7.91], [-15.82, 3.09, 8.64], [-15.05, 6.56, 8.64], [-12.25, 4.79, 9.79], [-12.99, 1.32, 9.79], [-14.03, 3.37, 10.66], [-11.22, 6.84, 10.66], [-14.05, 6.26, 10.92], [-16.81, 2.78, 10.92], [-15.84, 4.84, 11.8], [-15.02, 1.37, 11.8], [-12.25, 6.57, 12.85], [-13.04, 3.07, 12.84], [-14.02, 5.11, 13.71], [-11.23, 1.7, 13.67], [-14.05, 1.1, 14.0], [-16.81, 4.58, 14.01], [-15.85, 6.6, 14.98], [-15.0, 3.12, 14.97], [-12.31, 1.4, 15.92], [-13.04, 4.76, 15.89], [-14.07, 6.86, 16.63], [-11.26, 3.41, 16.62], [-14.12, 2.67, 17.34], [-16.72, 6.13, 17.37], [-16.4, 1.5, 17.97], [-14.43, 4.98, 17.97], [-15.42, 6.8, 28.91], [-13.73, 1.59, 28.98], [-13.73, 1.6, 26.66], [-15.42, 6.8, 26.69], [-15.41, 6.8, 24.36], [-13.73, 1.6, 24.36], [-13.71, 1.63, 22.05], [-15.42, 6.81, 22.05], [-15.39, 6.82, 19.89], [-13.71, 1.67, 19.66], [-12.05, 6.8, 28.91], [-10.36, 1.59, 28.98], [-10.36, 1.6, 26.66], [-12.05, 6.8, 26.69], [-12.05, 6.8, 24.36], [-10.36, 1.6, 24.36], [-10.37, 1.58, 22.03], [-12.05, 6.8, 21.94], [-12.09, 6.85, 19.7], [-10.39, 1.57, 19.68], [-8.68, 6.8, 28.91], [-7.0, 1.59, 28.98], [-7.0, 1.6, 26.66], [-8.68, 6.8, 26.69], [-8.68, 6.8, 24.36], [-7.0, 1.6, 24.36], [-7.0, 1.59, 22.11], [-8.7, 6.79, 22.03], [-8.56, 6.79, 19.81], [-6.99, 1.58, 19.85], [-5.32, 6.8, 28.91], [-3.63, 1.59, 28.98], [-3.63, 1.6, 26.66], [-5.32, 6.8, 26.69], [-5.31, 6.8, 24.36], [-3.63, 1.6, 24.36], [-3.64, 1.59, 22.02], [-5.3, 6.78, 22.06], [-5.42, 6.77, 19.88], [-3.75, 1.55, 19.69], [-1.95, 6.8, 28.91], [-0.26, 1.59, 28.98], [-0.26, 1.6, 26.66], [-1.95, 6.8, 26.69], [-1.95, 6.8, 24.36], [-0.26, 1.6, 24.36], [-0.29, 1.6, 22.05], [-1.95, 6.81, 21.95], [-1.93, 6.79, 19.69], [-0.23, 1.63, 19.7], [-15.42, 3.33, 28.91], [-13.73, 5.06, 28.98], [-13.73, 5.07, 26.66], [-15.42, 3.33, 26.69], [-15.41, 3.33, 24.36], [-13.73, 5.07, 24.36], [-13.71, 5.07, 22.05], [-15.42, 3.34, 22.05], [-15.44, 3.34, 19.89], [-13.77, 5.1, 19.7], [-12.05, 3.33, 28.91], [-10.36, 5.06, 28.98], [-10.36, 5.07, 26.66], [-12.05, 3.33, 26.69], [-12.05, 3.33, 24.36], [-10.36, 5.07, 24.36], [-10.36, 5.07, 22.01], [-12.04, 3.34, 21.95], [-12.07, 3.31, 19.69], [-10.24, 5.02, 19.69], [-8.68, 3.33, 28.91], [-7.0, 5.06, 28.98], [-7.0, 5.07, 26.66], [-8.68, 3.33, 26.69], [-8.68, 3.33, 24.36], [-7.0, 5.07, 24.36], [-7.0, 5.06, 22.11], [-8.7, 3.31, 22.06], [-8.58, 3.29, 19.87], [-7.0, 5.05, 19.85], [-5.32, 3.33, 28.91], [-3.63, 5.06, 28.98], [-3.63, 5.07, 26.66], [-5.32, 3.33, 26.69], [-5.31, 3.33, 24.36], [-3.63, 5.07, 24.36], [-3.62, 5.05, 22.04], [-5.3, 3.32, 22.04], [-5.44, 3.32, 19.81], [-3.61, 5.04, 19.68], [-1.95, 3.33, 28.91], [-0.26, 5.06, 28.98], [-0.26, 5.07, 26.66], [-1.95, 3.33, 26.69], [-1.95, 3.33, 24.36], [-0.26, 5.07, 24.36], [-0.29, 5.1, 22.04], [-1.95, 3.33, 21.94], [-1.92, 3.37, 19.7], [-0.28, 5.15, 19.65]], "relaxed_positions_A": [[-6.58, 3.05, 6.86], [-7.45, 6.52, 6.86], [-8.42, 1.65, 7.67], [-5.61, 5.12, 7.68], [-8.38, 4.51, 7.91], [-11.27, 1.03, 7.91], [-10.21, 3.09, 8.64], [-9.44, 6.56, 8.64], [-6.64, 4.79, 9.79], [-7.38, 1.32, 9.79], [-8.42, 3.37, 10.66], [-5.61, 6.84, 10.66], [-8.44, 6.26, 10.92], [-11.2, 2.78, 10.92], [-10.23, 4.84, 11.8], [-9.41, 1.37, 11.8], [-6.61, 6.63, 12.88], [-7.42, 3.16, 12.88], [-8.37, 5.22, 13.77], [-5.66, 1.75, 13.77], [-8.43, 1.16, 14.0], [-11.2, 4.6, 13.96], [-10.18, 6.68, 14.78], [-9.43, 3.21, 14.84], [-6.61, 1.43, 16.14], [-7.41, 4.9, 16.14], [-8.52, 6.95, 16.77], [-5.5, 3.47, 16.77], [-8.43, 2.88, 16.97], [-11.3, 6.37, 16.84], [-10.24, 1.5, 17.88], [-9.76, 4.94, 17.93], [-0.97, 3.05, 6.86], [-1.84, 6.52, 6.86], [-2.81, 1.65, 7.67], [-0.0, 5.12, 7.68], [-2.77, 4.51, 7.91], [-5.66, 1.03, 7.91], [-4.6, 3.09, 8.64], [-3.83, 6.56, 8.64], [-1.03, 4.79, 9.79], [-1.77, 1.32, 9.79], [-2.81, 3.37, 10.66], [-0.0, 6.84, 10.66], [-2.83, 6.26, 10.92], [-5.59, 2.78, 10.92], [-4.62, 4.84, 11.8], [-3.8, 1.37, 11.8], [-0.98, 6.58, 12.85], [-1.78, 3.13, 12.85], [-2.77, 5.2, 13.67], [-0.01, 1.68, 13.7], [-2.83, 1.13, 13.96], [-5.6, 4.63, 14.0], [-4.59, 6.68, 14.84], [-3.84, 3.21, 14.78], [-0.98, 1.36, 15.92], [-1.71, 4.91, 15.96], [-2.75, 6.92, 16.64], [-16.8, 3.44, 16.65], [-2.72, 2.9, 16.84], [-5.59, 6.35, 16.97], [-4.26, 1.47, 17.93], [-3.78, 4.97, 17.88], [-12.19, 3.05, 6.86], [-13.06, 6.52, 6.86], [-14.03, 1.65, 7.67], [-11.22, 5.12, 7.68], [-13.99, 4.51, 7.91], [-0.05, 1.03, 7.91], [-15.82, 3.09, 8.64], [-15.05, 6.56, 8.64], [-12.25, 4.79, 9.79], [-12.99, 1.32, 9.79], [-14.03, 3.37, 10.66], [-11.22, 6.84, 10.66], [-14.05, 6.26, 10.92], [-16.81, 2.78, 10.92], [-15.84, 4.84, 11.8], [-15.02, 1.37, 11.8], [-12.25, 6.6, 12.85], [-13.05, 3.11, 12.85], [-14.01, 5.15, 13.7], [-11.25, 1.73, 13.68], [-14.06, 1.13, 14.02], [-16.79, 4.6, 14.02], [-15.83, 6.64, 14.96], [-15.02, 3.17, 14.96], [-12.31, 1.44, 15.96], [-13.04, 4.83, 15.91], [-14.05, 6.91, 16.65], [-11.27, 3.45, 16.64], [-14.15, 2.78, 17.25], [-16.7, 6.24, 17.26], [-16.44, 1.56, 17.99], [-14.4, 5.03, 17.99], [-15.43, 6.8, 28.99], [-13.74, 1.59, 29.06], [-13.74, 1.6, 26.73], [-15.43, 6.8, 26.76], [-15.42, 6.8, 24.43], [-13.74, 1.6, 24.43], [-13.73, 1.62, 22.13], [-15.43, 6.81, 22.1], [-15.4, 6.83, 19.93], [-13.71, 1.65, 19.77], [-12.06, 6.8, 28.99], [-10.37, 1.59, 29.06], [-10.37, 1.6, 26.73], [-12.06, 6.8, 26.76], [-12.06, 6.8, 24.43], [-10.37, 1.6, 24.43], [-10.37, 1.58, 22.11], [-12.05, 6.8, 22.01], [-12.07, 6.83, 19.78], [-10.39, 1.58, 19.72], [-8.69, 6.8, 28.99], [-7.01, 1.59, 29.06], [-7.01, 1.6, 26.73], [-8.69, 6.8, 26.76], [-8.69, 6.8, 24.43], [-7.01, 1.6, 24.43], [-7.01, 1.59, 22.18], [-8.7, 6.81, 22.09], [-8.57, 6.79, 19.87], [-7.01, 1.58, 19.91], [-5.33, 6.8, 28.99], [-3.64, 1.59, 29.06], [-3.64, 1.6, 26.73], [-5.33, 6.8, 26.76], [-5.32, 6.8, 24.43], [-3.64, 1.6, 24.43], [-3.64, 1.6, 22.08], [-5.32, 6.78, 22.11], [-5.4, 6.78, 19.93], [-3.75, 1.56, 19.75], [-1.96, 6.8, 28.99], [-0.27, 1.59, 29.06], [-0.27, 1.6, 26.73], [-1.96, 6.8, 26.76], [-1.96, 6.8, 24.43], [-0.27, 1.6, 24.43], [-0.29, 1.6, 22.12], [-1.96, 6.81, 22.02], [-1.94, 6.77, 19.76], [-0.24, 1.64, 19.75], [-15.43, 3.33, 28.99], [-13.74, 5.06, 29.06], [-13.74, 5.07, 26.73], [-15.43, 3.33, 26.76], [-15.42, 3.33, 24.43], [-13.74, 5.07, 24.43], [-13.72, 5.07, 22.12], [-15.42, 3.34, 22.1], [-15.45, 3.36, 19.93], [-13.77, 5.11, 19.75], [-12.06, 3.33, 28.99], [-10.37, 5.06, 29.06], [-10.37, 5.07, 26.73], [-12.06, 3.33, 26.76], [-12.06, 3.33, 24.43], [-10.37, 5.07, 24.43], [-10.37, 5.07, 22.09], [-12.06, 3.34, 22.02], [-12.08, 3.3, 19.76], [-10.26, 5.03, 19.75], [-8.69, 3.33, 28.99], [-7.01, 5.06, 29.06], [-7.01, 5.07, 26.73], [-8.69, 3.33, 26.76], [-8.69, 3.33, 24.43], [-7.01, 5.07, 24.43], [-7.0, 5.06, 22.18], [-8.7, 3.31, 22.11], [-8.61, 3.31, 19.92], [-7.01, 5.06, 19.91], [-5.33, 3.33, 28.99], [-3.64, 5.06, 29.06], [-3.64, 5.07, 26.73], [-5.33, 3.33, 26.76], [-5.32, 3.33, 24.43], [-3.64, 5.07, 24.43], [-3.64, 5.05, 22.11], [-5.31, 3.33, 22.09], [-5.44, 3.32, 19.87], [-3.62, 5.05, 19.72], [-1.96, 3.33, 28.99], [-0.27, 5.06, 29.06], [-0.27, 5.07, 26.73], [-1.96, 3.33, 26.76], [-1.96, 3.33, 24.43], [-0.27, 5.07, 24.43], [-0.29, 5.09, 22.13], [-1.96, 3.33, 22.01], [-1.94, 3.36, 19.78], [-0.3, 5.12, 19.76]], "largest_force_eV_per_A": 0.035}, "run_times": ["structure search with the learned potential PET-MAD and D3 (196 atoms): 273 s on 16 vCPUs (AMD EPYC).", "r²SCAN+rVV10 relaxation of a slab in our DFT code, 3 runs (96 to 196 atoms): 51 to 845 s each on 16 vCPUs (Intel Xeon).", "r²SCAN+rVV10 single point of a slab in our DFT code, 3 runs (96 to 196 atoms): 67 to 1,180 s each on 16 vCPUs (Intel Xeon)."]}